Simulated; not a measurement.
{"formula": "Rb6O(AsO4)Cl", "space_group": "F-43m", "property": "Bader charges", "method": {"name": "r²SCAN+rVV10, with Bader's analysis of the density", "program": "our DFT code", "known_error": "In our tests on over 100 crystals, our DFT code's and VASP's mean charges of an element differed by 0.01 e in the median, and by about 0.3 e at most, in perchlorates, where our DFT code's match a calculation with all the electrons."}, "notes": ["Sites are numbered by element in the order of the structure's list, and are given only where an element's atoms differ by 0.05 e or more.", "A Bader charge is not an oxidation state: in a salt it's usually smaller, and in an alloy it also counts how the atoms share the space.", "Our own script averages the atoms' charges, and gives any maximum of the density on a bond between two like atoms of a non-metal or metalloid to those atoms.", "The remaining notes are on the crystal's structure and ground state.", "The gap in r²SCAN+rVV10 is typically 20 to 30% too narrow, by our tests."], "structure": {"cell": {"a": 11.068}, "sites": [["Rb", "24f", 0.24, 0, 0], ["As", "4c", 0.25, 0.25, 0.25], ["O", "4a", 0, 0, 0], ["O", "16e", 0.3386, 0.3386, 0.3386], ["Cl", "4d", 0.75, 0.75, 0.75]], "relaxed_in": "r²SCAN+rVV10", "starting_structure": "a calculated one, made by putting other elements into a structure from the Materials Project or the Crystallography Open Database and relaxing it with the learned potential PET-OMat"}, "values": {"mean_charges_e": {"Rb": 0.82, "As": 2.76, "O": -1.36, "Cl": -0.88}, "charges_of_unlike_sites_e": {"O1": -1.47, "O2": -1.34}, "mean_basin_volumes_Å3": {"Rb": 30.0, "As": 8.3, "O": 19.6, "Cl": 50.0}}, "ground_state": {"method": "r²SCAN+rVV10", "program": "our DFT code", "energy_above_hull_meV_per_atom": 67, "magnetic_order": "none"}, "run_times": {"this_property": ["Our DFT code, r²SCAN+rVV10 single point with Bader charges (13 atoms, 5×5×5 k-mesh): 27 s on 4 vCPUs (Intel Xeon)."]}}